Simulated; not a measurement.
{"formula": "SrLaO2Br", "space_group": "Cmcm", "property": "refractive index and optical absorption", "method": {"name": "r²SCAN by independent particles, moved to HSE06's gap, without excitons, local fields, phonons or spin–orbit coupling", "program": "dft", "known_error": "In our tests on 54 crystals with direct gaps over 1.2 eV, it missed the refractive index measured below the gap by 3% on average, while Abbe numbers were about a quarter too high, and absorption near the edge was often only half the measured."}, "notes": ["r²SCAN misplaces the f levels of La, so the transitions from or to them are unreliable.", "The remaining notes are on the crystal's structure and ground state.", "The gap in r²SCAN is typically 20 to 30% too narrow, by our tests."], "values": {"refractive_index_at_long_wavelengths": 1.89, "electronic_permittivity": 3.56, "refractive_index_at_589_nm": 1.93, "refractive_index_at_589_nm_by_polarisation": {"along a": 1.94, "along b": 1.87, "along c": 1.96}, "birefringence_at_long_wavelengths": 0.079, "birefringence_at_589_nm": 0.087, "abbe_number": 33, "onset_of_direct_absorption_at_1_per_μm_eV": 4.51, "onset_above_band_gap_eV": 0.25, "onset_of_direct_absorption_at_10_per_μm_eV": 5.85, "direct_absorption_at_589_nm_per_μm": 0, "efficiency_of_an_ideal_solar_cell_0.5_μm_thick_by_direct_absorption_percent": 0.0}, "structure": {"cell": {"a": 5.9, "b": 13.195, "c": 5.874}, "sites": [["Sr", "4c", 0, 0.0872, 0.25], ["La", "4c", 0, 0.4185, 0.25], ["O", "8e", 0.2622, 0, 0], ["Br", "4c", 0, 0.7518, 0.25]], "relaxed_in": "r²SCAN", "starting_structure": "a calculated one, made by putting other elements into a structure from the Materials Project or the Crystallography Open Database and relaxing it with the learned potential PET-OMat"}, "ground_state": {"method": "r²SCAN", "program": "dft", "energy_above_hull_meV_per_atom": 14, "magnetic_order": "none"}, "notes_on_the_results": {"notes": ["Every transition is moved up by 0.67 eV, which makes the least direct gap 4.41 eV, as in HSE06. The band gap in HSE06 is 4.26 eV, and without phonons nothing is absorbed between the two.", "The transition across r²SCAN's least direct gap, at Γ, is weak: its Kane energy 2|p|²/m is 0.58 eV, as a mean over polarisations (0.00 along a, 0.00 along b and 1.8 along c). The first transition at that point whose mean Kane energy is 1 eV or more lies 0.08 eV higher.", "Some polarisation reaches 1 per μm at 4.45 eV, and at 5.04 eV all of them do, a spread of 0.59 eV. By axis, it is first reached at 4.51 eV along a, 5.04 eV along b and 4.45 eV along c.", "Up to 11 eV, the mean ε₂, smoothed by 0.1 eV, has peaks of 5.5 at 7.2 eV, 5.8 at 7.8 eV, 5.0 at 8.6 eV and 4.7 at 10.0 eV.", "The onsets share the error of HSE06's gap. In our tests on crystals other than halides to which it gave 4 to 6 eV, HSE06 missed 14 measured band gaps by 0.4 eV on average, nearly always too narrow, and 28 edges of absorption by as much, either way."]}, "run_times": {"this_property": ["HSE06 single point with band energies (10 atoms, 36 k-points, bands at 4 k-points): 13 s on 16 vCPUs (Intel Xeon).", "r²SCAN single point with independent-particle optics (10 atoms, 96 k-points, 48-point k-mesh for the optics, 117 bands, k·p interpolation between the k-points): 54 s on 4 vCPUs (Intel Xeon).", "r²SCAN single point with independent-particle optics (10 atoms, 96 k-points, 1 k-point for the optics, 57 empty bands): 19 s on 4 vCPUs (Intel Xeon).", "Together these used 8.3 vCPU-minutes."]}}